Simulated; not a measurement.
{"formula": "NaBaP3O9", "space_group": "P2_12_12_1", "property": "point defect", "of": {"defect": "Mg on Na's site"}, "method": {"name": "HSE06 supercell at one k-point, with the atoms held where r²SCAN left them after a search in PBEsol, and corrected for its size", "program": "VASP 6.6.1, with our DFT code for the band gap and the permittivities, and pydefect 0.10.1 for the correction"}, "notes": ["Charges from +1 to −1 were calculated, in a supercell of 112 atoms whose images lie 11.5 Å apart. There, at one mean-value k-point, away from Γ, VASP relaxed eleven defect structures with PBEsol, and then, with r²SCAN, the best at each charge that the defect held. A relaxation stops, often at its first step in the second functional, once it is predicted to gain under 4 meV more in the first or 8 meV in the second, and that gain is counted. One that runs out of steps may have up to 50 meV left. The size correction (after Kumagai and Oba) uses a static permittivity of 5.9 to 6.4 by axis.", "This Mg has its usual valence at a charge of +1, so at −1 the last electrons may be trapped on the host's atoms beside it, or lie in its own 3s shell. Only the nearest neighbours are listed, so longer bonds may be left out.", "The remaining notes are on the crystal's structure and ground state.", "The gap in r²SCAN is typically 20 to 30% too narrow, by our tests."], "caution": "Some of these results are doubtful; see the notes after them.", "structure": {"cell": {"a": 5.773, "b": 11.09, "c": 12.32}, "sites": [["Na", "4a", 0.102, 0.0245, 0.3647], ["Ba", "4a", 0.0965, 0.3925, 0.4176], ["P", "4a", 0.09, 0.2996, 0.6854], ["P", "4a", 0.1022, 0.6512, 0.6438], ["P", "4a", 0.115, 0.9121, 0.6292], ["O", "4a", 0.0106, 0.0611, 0.9275], ["O", "4a", 0.0218, 0.999, 0.5481], ["O", "4a", 0.0846, 0.1805, 0.7593], ["O", "4a", 0.0816, 0.4028, 0.7766], ["O", "4a", 0.1062, 0.7785, 0.58], ["O", "4a", 0.1224, 0.8038, 0.8846], ["O", "4a", 0.1576, 0.062, 0.1807], ["O", "4a", 0.169, 0.3741, 0.1943], ["O", "4a", 0.1845, 0.6931, 0.1271]], "relaxed_in": "r²SCAN", "starting_structure": "a measured one from the Crystallography Open Database"}, "values": {"host_band_gap_eV": 7.45, "stable_charges": null, "transition_levels": [{"charges": "+1/-1", "above_valence_band_eV": null, "below_conduction_band_eV": null}]}, "ground_state": {"method": "r²SCAN", "program": "our DFT code", "energy_above_hull_meV_per_atom": 0, "magnetic_order": "none"}, "notes_on_the_results": {"notes": ["VASP then ran HSE06 on three of the defect's structures and on the perfect cell, with the atoms held. Those are the states that were stable in r²SCAN or might become so, and the hybrid hasn't tested any other charge. The valence-band top is the perfect cell's highest level, moved by r²SCAN's step from its k-point to the true top, and the gap of 7.5 eV is HSE06's by our DFT code.", "The study in r²SCAN has these doubts. At a charge of −1, but for the move of the conduction-band bottom to HSE06's, electrons are bound hardly more deeply than in the perfect crystal, if at all, and may lie on the host. So that charge isn't counted. Whether a charge more negative than +1 is stable isn't known, since that turns on an energy that this method can't give. The hybrid ran only on its structures, so a level beside a charge of −1 isn't settled here either.", "As the Fermi level rises through the gap, the defect's charge seems to go from +1 to −1. (+1/−1) isn't settled, and came out 5.48 eV above the valence-band top and 1.97 eV below the conduction-band bottom. It takes more than one electron at once (negative U), and there the charge 0 lies 0.88 eV higher.", "Counting from the valence-band top, the study from r²SCAN's energies, in the same gap, has (+1/−1) at 5.41 eV. Not all of that study's levels are settled.", "At a charge of +1, it has 6 O at 2.10 to 2.23 Å, where Na had 6 O at 2.32 to 2.55 Å. At a charge of −1, it has 6 O at 1.92 to 2.33 Å, where Na had 6 O at 2.32 to 2.55 Å, and 4 O atoms have moved 0.7 to 0.9 Å off their sites.", "At a charge of −1 the extra electrons spread widely from each of the search's usual starting structures that settled in PBEsol, whose conduction band lies too low. So four distorted starting structures were relaxed again at a k-point where that band lies 0.64 eV higher. The lowest structure that kept those electrons localised was relaxed in r²SCAN at the usual k-point, and kept them there too.", "HSE06 often makes so wide a gap too narrow, by a few tenths of an eV or, in the widest, by over 2 eV, so levels may lie further from one edge or both than is given, and one just inside the true gap may be missed."], "on_the_method": {"known_error": "Twenty donors' levels were 0.13 eV from measured ones on average, but the eight deeper than 0.1 eV were 0.3 off and the worst 1.2."}}, "run_times": {"this_property": ["Our DFT code, r²SCAN single point (56 atoms, 12 k-points): 51 s on 4 vCPUs (AMD EPYC).", "Our DFT code, HSE06 single point with band energies (56 atoms, 8 k-points, bands at 2 k-points): 4.3 min on 32 vCPUs (AMD EPYC).", "Our DFT code, r²SCAN single point with band energies (56 atoms, 45 k-points, bands at 4 k-points): 24 s on 16 vCPUs (AMD EPYC).", "Our DFT code, r²SCAN DFPT Γ-point phonons, permittivity and Born charges with their ground state (56 atoms, 12 k-points, further k-points of its own for the field's response): 4.7 min on 16 vCPUs (AMD EPYC).", "pydefect, finite-size charge corrections, 13 runs: 2 to 4 s each on 4 vCPUs, summing to 34 s.", "Its runs, timed or not, include those on the perfect crystal, and the semilocal search for the defect's structures."]}}